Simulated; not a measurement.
{"formula": "C2H4K2N2O5", "space_group": "P2_1/c", "property": "point defect", "of": {"defect": "N vacancy", "site": ["N", "4e", 0.2594, 0.5067, 0.5222]}, "method": {"name": "DD-RSH-CAM supercell at one k-point, with the atoms held where r²SCAN+rVV10 left them after a search in PBEsol, and corrected for its size", "program": "VASP 6.6.1, with our DFT code for the band gap and the permittivities, and pydefect 0.10.1 for the correction", "known_error": "Seven anion vacancies' levels were 0.2 eV from measured ones on average."}, "notes": ["Charges from +3 to −1 were calculated, in a supercell of 120 atoms whose images lie 8.5 Å apart. There, at one mean-value k-point, away from Γ, VASP relaxed 16 defect structures with PBEsol, and then, with r²SCAN+rVV10, the best at each charge that the defect held. A relaxation stops, often at its first step in the second functional, once it is predicted to gain under 4 meV more in the first or 8 meV in the second, and that gain is counted. One that runs out of steps may have up to 50 meV left. The size correction (after Kumagai and Oba) uses a static permittivity of 4.5 to 5.5 by axis. Of two sites it is on the one that is lowest at a charge of +1, by 0.55 eV in PBEsol. Its other charges were started only there, and on another site its levels may differ.", "The exact exchange is cut off at 6.9 Å, the radius of a sphere of the supercell's volume, but the nearest images lie only 8.5 Å apart. A bond's or an ion's electrons spread over an Å or two, so they partly exchange with their own copies, which lowers the valence band, and can put a level in DD-RSH-CAM too high in the gap by perhaps 0.2 eV.", "The remaining notes are on the crystal's structure and ground state.", "The gap in r²SCAN+rVV10 is typically 20 to 30% too narrow, by our tests."], "caution": "Some of these results are doubtful; see the notes after them.", "structure": {"cell": {"a": 7.73, "b": 13.367, "c": 7.045, "beta": 109.96}, "sites": [["K", "4e", 0.1192, 0.0286, 0.3225], ["K", "4e", 0.1868, 0.7376, 0.22], ["C", "4e", 0.1841, 0.1896, 0.7397], ["C", "4e", 0.3493, 0.1236, 0.8556], ["O", "4e", 0.0381, 0.1482, 0.6319], ["O", "4e", 0.1916, 0.595, 0.5137], ["O", "4e", 0.2086, 0.2176, 0.2639], ["O", "4e", 0.2665, 0.5366, 0.2054], ["O", "4e", 0.4444, 0.6596, 0.0305], ["N", "4e", 0.2594, 0.5067, 0.5222], ["N", "4e", 0.2959, 0.0199, 0.8635], ["H", "4e", 0.4089, 0.1508, 1.0101], ["H", "4e", 0.4176, 0.6055, 0.1094], ["H", "4e", 0.4524, 0.1261, 0.7814], ["H", "4e", 0.4279, 0.1806, 0.3941]], "relaxed_in": "r²SCAN+rVV10", "starting_structure": "a measured one from the Crystallography Open Database"}, "values": {"stable_charges": null, "transition_levels": null}, "ground_state": {"method": "r²SCAN+rVV10", "program": "our DFT code", "energy_above_hull_meV_per_atom": 331, "magnetic_order": "none"}, "notes_on_the_results": {"notes": ["VASP then ran DD-RSH-CAM on three of the defect's structures and on the perfect cell, with the atoms held. Those are the states that were stable in r²SCAN or might become so, and the hybrid hasn't tested any other charge. The valence-band top is the perfect cell's highest level, moved by r²SCAN's step from its k-point to the true top, and the gap of 7.1 eV is DD-RSH-CAM's by our DFT code. DD-RSH-CAM's share of exact exchange falls from 100% at short range to 41% at long range, which is the inverse of the crystal's electronic permittivity, and is half way between at 0.3 Å.", "Its levels in DD-RSH-CAM aren't settled, since the exact exchange reaches too far for a supercell of this shape.", "Counting from the valence-band top, the study from r²SCAN+rVV10's energies, in HSE06's gap of 4.5 eV, has (+1/0) at 1.61 eV; (0/−1) at 3.82 eV. That puts (+1/0) 2.89 eV and (0/−1) 0.68 eV below HSE06's conduction-band bottom.", "These further numbers aren't settled. By DD-RSH-CAM's own states, at +1, 0 and −1, (+1/0) lies 2.94 eV above the valence-band top, and (0/−1) lies 1.41 eV below the conduction-band bottom."]}, "run_times": {"this_property": ["Our DFT code, r²SCAN DFPT permittivity and Born charges with their ground state (60 atoms, 20 k-points, further k-points of its own for the field's response): 31 s on 16 vCPUs (AMD EPYC).", "Our DFT code, RPA@r²SCAN dielectric matrix at one q-point with its ground state (60 atoms, 2 k-points, 2,854 empty bands, 100 eV screening cutoff): 3.1 min on 16 vCPUs (AMD EPYC).", "Our DFT code, DD-RSH-CAM single point (60 atoms, 10 k-points): 2.6 min on 32 vCPUs (Intel Xeon).", "Our DFT code, DD-RSH-CAM's screened stand-in single point with band energies (60 atoms, 10 k-points, bands at 4 k-points): 5.5 min on 32 vCPUs (Intel Xeon).", "Our DFT code, r²SCAN single point, 2 runs (60 atoms): 10 s (20 k-points) and 21 s (60 k-points) on 16 vCPUs (AMD EPYC).", "Our DFT code, r²SCAN single point with band energies, 3 runs (60 atoms): from 14 s (32 k-points, bands at 4 k-points) to 28 s (20 k-points, bands at 81 k-points) on 16 vCPUs (AMD EPYC), summing to 67 s.", "Our DFT code, HSE06 single point with band energies (60 atoms, 10 k-points, bands at 2 k-points): 2.9 min on 32 vCPUs (AMD EPYC).", "Our DFT code, r²SCAN DFPT Γ-point phonons, permittivity and Born charges with their ground state (60 atoms, 20 k-points, further k-points of its own for the field's response): 3.7 min on 16 vCPUs (AMD EPYC).", "pydefect, finite-size charge corrections, 17 runs: 2 to 5 s each on 4 vCPUs (AMD EPYC), summing to 47 s.", "Its runs, timed or not, include those on the perfect crystal, and the semilocal search for the defect's structures."]}}